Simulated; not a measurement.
{"formula": "ScAlO3", "space_group": "Pnma", "property": "relaxed structure and ground state", "method": {"name": "RPBE", "program": "dft", "in_general": "The crystal is relaxed with density functional theory in a plane-wave PAW code, using RPBE, a GGA functional, with spin. DFT starts from a learned potential's guess (PET-MAD or PET-OMat) where that lies near the starting structure, and from the starting structure too where the guess goes far. A few collinear magnetic orders are tried wherever a moment survives, and the relaxation keeps the starting symmetry unless such an order lowers it. All this is at 0 K, for perfectly ordered crystals, without zero-point energy, spin–orbit coupling, a Hubbard U or long-range dispersion forces."}, "structure": {"cell": {"a": 5.29, "b": 7.385, "c": 5.007}, "sites": [["Sc", "4c", 0.0666, 0.25, 0.4775], ["Al", "4a", 0, 0, 0], ["O", "4c", 0.4528, 0.25, 0.624], ["O", "8d", 0.1954, 0.5636, 0.6932]], "relaxed_in": "RPBE", "starting_structure": "a measured one from the Crystallography Open Database", "before_relaxation": {"space_group": "Pnma", "cell": {"a": 5.231, "b": 7.2, "c": 4.936}, "sites": [["Sc", "4c", 0.0701, 0.25, 0.4794], ["Al", "4a", 0, 0, 0], ["O", "4c", 0.455, 0.25, 0.6201], ["O", "8d", 0.1941, 0.5611, 0.6909]]}}, "values": {"volume_Å3_per_atom": 9.78, "density_g_per_cm3": 4.07, "formation_energy_eV_per_atom": -3.028, "band_gap_eV": 4.65, "least_direct_gap_eV": 4.73, "magnetic_order": "none"}, "measured": ["Measured at 293 K: a = 5.231 Å, b = 7.200 Å and c = 4.936 Å (Yamanaka et al., Journal of Mineralogical and Petrological Sciences 95, 182, 2000; COD 1544886). The relaxed volume is 5.2% larger. In the measured cell, the relaxed fractional coordinates put every atom within 0.03 Å of its measured place."], "notes_on_the_results": {"notes": ["Relaxed ScAlO₃: space group Pnma, 20 atoms in the primitive cell, 9.78 Å³ per atom, 4.07 g/cm³", "Neighbours: Sc has 8 O (6 at 2.08 to 2.35 and 2 at 2.65 Å) [1 more O at 3.07 Å]. Al has 6 O (2 at 1.91, 2 at 1.94 and 2 at 1.96 Å) [AlO₆ octahedron]. O1 has 2 Al at 1.96 Å and 2 Sc at 2.08 and 2.17 Å. O2 has 2 Al at 1.91 and 1.94 Å (142° apart) and 3 Sc (1 at 2.13, 1 at 2.35 and 1 at 2.65 Å). The shortest Sc–Al distance is 2.95 Å, Sc–Sc 3.49 Å and Al–Al 3.64 Å.", "Formation energy: −3.028 eV per atom, from hcp Sc (space group P6_3/mmc, ferromagnetic in RPBE, unlike the real metal), fcc Al (space group Fm-3m) and O₂ molecules.", "Magnetism: no moments survive from a start with parallel spins.", "Band gap (RPBE): 4.65 eV, indirect, from Γ to a point near k = (0, 0, 0.43). The least direct gap is 4.73 eV, at Γ. Here k is in the reciprocal axes of the conventional cell."]}, "run_times": {"this_calculation": ["RPBE single point, 2 runs (20 atoms): 7 s (200 k-points) and 13 s (72 k-points, spin-polarised) on 4 vCPUs (AMD EPYC).", "RPBE relaxation (20 atoms, 72 k-points, 8 steps): 27 s on 4 vCPUs (AMD EPYC).", "RPBE single point with band energies (20 atoms, 75 k-points, bands at 91 k-points): 6 s on 16 vCPUs (Intel Xeon).", "RPBE single point with band energies (20 atoms, 75 k-points, bands at 17 k-points): 6 s on 4 vCPUs (AMD EPYC).", "Together these used 5.1 vCPU-minutes."]}}